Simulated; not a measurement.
{"formula": "AcPaS4", "space_group": "P4/mmm", "property": "Bader charges", "method": {"name": "r²SCAN+rVV10, with Bader's analysis of the density", "program": "our DFT code", "known_error": "In our tests on over 100 crystals, our DFT code's and VASP's mean charges of an element differed by 0.01 e in the median, and by about 0.3 e at most, in perchlorates, where our DFT code's match a calculation with all the electrons."}, "notes": ["A Bader charge is not an oxidation state: in a salt it's usually smaller, and in an alloy it also counts how the atoms share the space.", "Our own script averages the atoms' charges, and gives any maximum of the density on a bond between two like atoms of a non-metal or metalloid to those atoms.", "The values leave out spin–orbit coupling.", "The remaining notes are on the crystal's structure and ground state.", "Few compounds of Pa have been made, so a missing competing phase is likelier than usual.", "With spin–orbit coupling a gap in r²SCAN+rVV10 is usually too narrow, so it needn't be nearer the real one than the gap without."], "caution": "The crystal's structure or ground state is in some doubt; see the notes after the results.", "values": {"mean_charges_e": {"Ac": 2.08, "Pa": 2.39, "S": -1.12}, "mean_basin_volumes_Å3": {"Ac": 23.1, "Pa": 18.9, "S": 26.9}}, "structure": {"cell": {"a": 4.68, "c": 6.83}, "sites": [["Ac", "1a", 0, 0, 0], ["Pa", "1d", 0.5, 0.5, 0.5], ["S", "4i", 0, 0.5, 0.2748]], "relaxed_in": "r²SCAN+rVV10", "starting_structure": "a calculated one from the Alexandria database"}, "ground_state": {"method": "r²SCAN+rVV10", "program": "our DFT code", "energy_above_hull_meV_per_atom": 24, "magnetic_order": "none"}, "notes_on_the_results": {"notes": ["The remaining notes are on the crystal's structure and ground state.", "At its size, the gap in r²SCAN+rVV10 is typically 20 to 40% too narrow, by our tests, and can be under half the real one."]}, "run_times": {"this_property": ["Our DFT code, r²SCAN+rVV10 single point with Bader charges (6 atoms, 256 k-points): 33 s on 4 vCPUs (Intel Xeon)."]}}